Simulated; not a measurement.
{"formula": "ScFe2B2C", "space_group": "I4/mmm", "property": "magnetic moments under pressure", "method": {"name": "r²SCAN, from cells of slightly less and more volume with the shape and atoms relaxed, at 0 K", "program": "dft", "known_error": "In our tests of r²SCAN on three strongly magnetic metals, the net moment's fall with pressure was within 12% of the measured one in two of them, but three times too small in YFe₂, and in 29 crystals whose d ln m/d ln V was 1 or more, another meta-GGA found no magnetic order in half, and typically differed by a factor of two in the rest."}, "notes": ["The remaining notes are on the crystal's structure and ground state.", "r²SCAN puts the magnetic metals Cr, Fe and Co too low in energy beside many of their compounds, so one that has been made can seem unstable, most of all where that element is among its competing phases.", "r²SCAN can give a metal moments that are too large, or that the real one lacks, and can choose the wrong order."], "structure": {"cell": {"a": 3.338, "c": 11.187}, "sites": [["Sc", "2a", 0, 0, 0], ["Fe", "4d", 0, 0.5, 0.25], ["B", "4e", 0, 0, 0.369], ["C", "2b", 0, 0, 0.5]], "relaxed_in": "r²SCAN", "starting_structure": "a guess, made by putting other elements into a structure that a learned potential had relaxed, and scaling its cell"}, "values": {"log_moment_slope_with_log_volume": 1.44, "hydrostatic_bulk_modulus_GPa": 177}, "ground_state": {"method": "r²SCAN", "program": "dft", "energy_above_hull_meV_per_atom": 124, "magnetic_order": "antiferromagnetic"}, "notes_on_the_results": {"notes": ["With 2% less and more volume (steps of 0.02 in ln V), and the shape and atoms relaxed, in the same magnetic order, the pressure changes by +3.77 and −3.33 GPa, which is a bulk modulus of 177 GPa. Each 1% of volume changes a by 0.36% and c by 0.29%.", "The integral of the spin density's size, which is 0.82 μB per atom, changes by −2.70% when squeezed and by +3.04% when stretched, so d ln m/d ln V is 1.44."]}, "run_times": {"this_property": ["r²SCAN relaxation in a fixed cell, 5 runs (12 atoms, 726 k-points, spin-polarised, 3 steps): 21 to 34 s each on 16 vCPUs (AMD EPYC), summing to 2.2 min."]}}